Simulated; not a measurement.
{"title": "Selective deposition: a molecule's loss from a full layer of pyrrole on bare W(110), by H₂ [hydrogen]", "notation": "A star marks what is bound to the surface. Where an atom or a bond is called the face's, it may be the layer's.", "scope": "Only a few sorts of loss were searched, and “the by-product” is whatever leaves the layer. The co-reactant has to react within the layer. Any that splits elsewhere on the metal and diffuses in is left out. No other isomer of what leaves was searched.", "series": [{"series": "Selective deposition: a molecule's loss from a layer of pyrrole on each surface, by H₂ [hydrogen]", "what_changes": "the surface"}, {"series": "Selective deposition: a molecule's loss from a layer of each inhibitor on bare W(110), by H₂ [hydrogen]", "what_changes": "the inhibitor"}, {"series": "Selective deposition: a molecule's loss from a layer of pyrrole on bare W(110), by each co-reactant", "what_changes": "the co-reactant"}], "method": {"slab": "The slab was cut from the bulk crystal, with 4 atomic layers. The lowest 2 are held at the bulk's places. Its pattern was then repeated in a wider cell. It carries a layer of C₄H₄N from pyrrole, held by C–W and N–W bonds (pyrrole → C₄H₄N* + ½ H₂), with 7 in the cell, or 4.7 per nm². Learned potentials proposed that packing, and it's full by our own criterion. For each sort of loss up to three molecules were tried, from the half that the potential finds better held (or the nearest pairs, for a disulfide), and the easiest is given. A weaker one may go sooner, and the last ones later. For this record DFT relaxed all but the 42 held atoms of the slab's 147 (W₈₄C₂₈H₂₈N₇), in a periodic cell of 12.94 by 12.94 Å at 118° (1.48 nm²) that is 27.5 Å high.", "dft": "Plane-wave PAW DFT, with a cutoff of 510 eV (around which the plane waves fade out), a 2×2 mesh of k-points shifted from Γ by 0.5 and 0.5 of a step, Gaussian smearing of 0.2 eV and a dipole correction. Each gas is one molecule in a box, at the same cutoff. Structures were converged on r²SCAN+rVV10's own forces, to 0.03 eV/Å unless a doubt says otherwise, by our optimiser, in which a learned potential only chooses the next point. Each energy is then a single point with a search for lower electronic states, magnetic ones included. The values in optB88-vdW, rev-vdW-DF2 and RPBE are such single points on r²SCAN+rVV10's structures, and not those methods' own minima or saddles. RPBE has no dispersion term, so can put a state that dispersion binds, as it does a large adsorbed molecule, far too high.", "search_for_poses": "The bound state is the lowest unreacted one that the searches for reactions met, so only places near the reacting sites were tried.", "search_for_reactions": "The sorts of reaction were chosen by rule, from the molecule's groups and the face's sites. Each was searched with the potential PET-MAD (PET-MAD-S 1.6, learned from r²SCAN without spin), with D3(BJ) added, from many docked starts at a few sites of each kind, by climbing from half-made bonds and by driving them. DFT followed the likeliest paths of the likeliest sorts, going by their tops and by how firmly their products are held. A product is its own path's, and a lower one may lie at another site. A saddle has a negative curvature in DFT, and was followed down on both sides. No barrier was searched for between the gas, the bound state and a path's own start. A lower path, or another reaction altogether, may exist.", "warnings": "The optimiser's points go through the program's interface for dynamics, which can warn of a trajectory's energy whenever the search jumps to an unrelated structure. A real change of electronic state at a given structure shows against its single point, and is then listed as a doubt.", "states": "All of these are r²SCAN+rVV10's, unless a key names another method. An atom's number is its place in the cell, and a bonded neighbour is any atom within about 1.3 times the sum of the covalent radii, which at a saddle can be a mere contact. Energies count from the surface before the step, with any arriving gas far away. An imaginary wavenumber is from DFT's curvature along a direction that the optimiser's model gave, so its size is a lower limit. Where a molecule has no bound empty level, its LUMO is a state of its box. A d band's centre is taken from 10 eV below the Fermi level to 5 eV above. The dipole is the whole cell's, and is positive where its positive end is on top. Lists of vibrations hold the other atoms still, and so can give a smaller imaginary one. Positions are those of the molecule and the atoms that hold it, with the vacuum along +z."}, "known_errors": ["This method's transition states missed our check against measurements: r²SCAN+rVV10 put 18 of 19, mostly of small molecules on silicon and metals, lower against the gas than experiments do, and was off by 0.38 eV on average (76% of their mean size, or 3.7 decades in a rate at 250 °C), and rev-vdW-DF2 by 0.30 eV (59%). A second check judged r²SCAN+rVV10's mean errors by pass marks that we fixed beforehand. Its measurements are mostly of small molecules, and its desorptions mostly of weakly bound ones, near 200 K. The 55 free-energy barriers to desorption from metals were 22% off, mostly too high, which passes, but is no better than guessing one value for all (rev-vdW-DF2 was 30% off, mostly too low, and misses). Without Au and Ag r²SCAN+rVV10's error is 32%, which would miss. The 31 on bare oxides and graphite were 18% off, which passes (rev-vdW-DF2 was 29% off, and misses). The 20 prefactors of desorption were 1.5 decades off, mostly too high, which only just passes, but is no better than guessing one value for all. The 16 free-energy barriers to a first reaction on metals were 26% off, mostly too low, which misses (rev-vdW-DF2 was 26% off, mostly too low, and misses). The 14 free-energy barriers to a layer's decomposition on metals were 51% off, mostly too high, which misses, and is no better than guessing one value for all (rev-vdW-DF2 was 50% off, and misses). The worst was four times too high, in a perfect layer that left its fragments no free site, and 3 more layers gave no value. The 10 chances that a precursor reacts at a collision were 4.2 decades off, too high in 8, which misses, and is no better than guessing one value for all (rev-vdW-DF2 was 4.0 decades off, too high in 8, and misses). About half of those references are our estimates from the dose that saturates a face, whereas the calculation is for its best site. The 12 chances that H₂ or CH₄ reacts at a collision with a metal were 1.6 decades off, too high in 12, which passes (rev-vdW-DF2 was 1.0 decades off, too high in 10, and passes). The 43 full layers' densities were 27% off, which misses. On metals the outcome was right for 42 of 43 molecules that react on heating, and 18 of 27 that leave whole, which misses. Another 5 of its slowest cases hadn't ended. No rate was checked for a precursor of Mo, Ru or Hf, on a native oxide, or for any precursor on a layer.", "Outside the rates, energies are electronic ones, extrapolated to no smearing, with no zero-point, thermal or entropy terms and no spin–orbit coupling. They hold for this slab and coverage, and the slab's size wasn't varied for this case.", "The layer is one small, perfect patch, and its neighbours' rearranging adds noise to every energy. A molecule beside a gap, a step or an earlier loss may go much sooner. One that has made further bonds to the face or to its neighbours, which this layer leaves out, may go much later.", "These are calculated steps on ideal slabs, and no forecast of whether or where a film grows, even where the methods agree. A rule that we built on such steps called 22 of 50 published cases of selective deposition rightly (44%), where always saying “no selectivity” gets 25."], "doubts": ["Some of these results are doubtful; see the notes after them."], "binding": {"value": {"quantity": "adsorption energy, which is negative where it binds. With its sign turned it's the barrier to desorption, if none lies in the way of adsorption", "eV": {"r²SCAN+rVV10": -0.27, "optB88-vdW": -0.05, "rev-vdW-DF2": -0.13, "RPBE": 0.26}, "agreement": "The slab's 3 methods with dispersion agree on the sign, and span 0.22 eV, or 81% of r²SCAN+rVV10's value. RPBE, without dispersion, has the opposite sign to r²SCAN+rVV10."}, "held_by": "2 bonds between its H and the face's W", "shortest_distances_Å": {"its H to the face's W": 1.84}, "its_most_stretched_bond": "H–H, by 18%", "states": {"the surface alone": {"bonded_neighbours_Å": {"W65": "10 W at 2.61 to 3.18"}, "bader_charges_e": {"W65": 0.04}, "work_function_eV": 3.49, "d_band_centres_from_the_fermi_level_eV": {"W65": -0.27}, "dipole_e_Å": 1.27}, "the free molecule": {"bonded_neighbours_Å": {"H148": "H149 0.74", "H149": "H148 0.74"}, "bader_charges_e": {"H148": 0.0, "H149": 0.0}, "homo_lumo_gap_eV": {"r²SCAN+rVV10": 10.91}}, "the bound molecule": {"bonded_neighbours_Å": {"W65": "H148 1.84, H149 1.86, 10 W at 2.64 to 3.18", "H148": "H149 0.88, W65 1.84", "H149": "H148 0.88, W65 1.86"}, "bader_charges_e": {"W65": 0.14, "H148": -0.12, "H149": -0.01, "sum over the atoms from the gas": -0.13}, "work_function_eV": 3.54, "dipole_e_Å": 1.23}}, "vibrations": {"method": "r²SCAN+rVV10, harmonic, with imaginary wavenumbers written as negative", "moving_atoms": "H2", "zero_point_energy_less_the_reactants_eV": 0.14, "wavenumbers_per_cm": [2547, 1745, 1024, 587, 467, 286]}, "positions_Å": "W65 2.12 6.52 12.58; H148 1.86 6.33 14.38; H149 2.58 6.82 14.36"}, "reactions": [{"sort": "the group's replacement by the co-reactant", "equation": "C₄H₄N* + H₂ → pyrrole + H*", "reacting_bonds": {"where_the_path's_search_began": "at a W atom bonded to three C and ten W, for the first molecule that was tried", "bonds_to_form": ["H149–C98"], "bonds_to_break": ["H148–H149"], "pairs_that_the_search_drew_together": ["H148–W68"], "bonds_free_to_break_or_stay": ["C94–W68", "C95–W68", "C95–W84", "C96–W64", "C96–W84", "N97–W64", "C98–W64", "C98–W68", "C98–W69"]}, "outcome": "Two saddles were found on the path.", "doubts": ["Some of these results are doubtful; see the notes after them."], "values": [{"quantity": "barrier, from the bound molecule to the highest saddle", "eV": {"r²SCAN+rVV10": 1.04, "optB88-vdW": 1.05, "rev-vdW-DF2": 1.0, "RPBE": 1.49}, "agreement": "The slab's 3 methods with dispersion span 0.05 eV, or 5% of r²SCAN+rVV10's value."}, {"quantity": "energy of the highest saddle, from the reactants apart", "eV": {"r²SCAN+rVV10": 0.78, "optB88-vdW": 0.99, "rev-vdW-DF2": 0.86, "RPBE": 1.75}, "agreement": "The slab's 3 methods with dispersion agree on the sign, and span 0.21 eV, or 27% of r²SCAN+rVV10's value. RPBE, without dispersion, has the same sign as r²SCAN+rVV10."}, {"quantity": "reaction energy with all the products on the surface, from the reactants apart", "eV": {"r²SCAN+rVV10": -1.4, "optB88-vdW": -0.97, "rev-vdW-DF2": -1.13, "RPBE": -0.34}, "agreement": "The slab's 3 methods with dispersion agree on the sign, and span 0.43 eV, or 31% of r²SCAN+rVV10's value. RPBE, without dispersion, has the same sign as r²SCAN+rVV10."}, {"quantity": "reaction energy with the by-product in the gas, from the reactants apart", "eV": {"r²SCAN+rVV10": 0.14, "optB88-vdW": 0.12, "rev-vdW-DF2": 0.09, "RPBE": -1.14}, "agreement": "The slab's 3 methods with dispersion agree on the sign, and span 0.05 eV, or 36% of r²SCAN+rVV10's value. RPBE, without dispersion, has the opposite sign to r²SCAN+rVV10."}, {"quantity": "desorption energy of the by-product, which includes the surface's relaxation afterwards, with no barrier searched for", "eV": {"r²SCAN+rVV10": 1.54, "optB88-vdW": 1.09, "rev-vdW-DF2": 1.22, "RPBE": -0.8}, "agreement": "The slab's 3 methods with dispersion agree on the sign, and span 0.45 eV, or 29% of r²SCAN+rVV10's value. RPBE, without dispersion, has the opposite sign to r²SCAN+rVV10."}], "states": [{"state": "the path's start", "is": "a minimum", "energy_eV": -0.09, "lengths_Å": {"H149–C98": 3.66, "H148–H149": 0.75, "H148–W68": 4.95, "C94–W68": 2.14, "C95–W68": 2.6, "C95–W84": 2.44, "C96–W64": 2.61, "C96–W84": 2.35, "N97–W64": 2.1, "C98–W64": 2.59, "C98–W68": 2.35, "C98–W69": 2.15}, "other_bonds_since_the_reactants": "W81–C134 formed"}, {"state": "saddle 1", "is": "a saddle", "energy_eV": 0.78, "lengths_Å": {"H149–C98": 2.69, "H148–H149": 0.76, "H148–W68": 3.77, "C94–W68": 2.17, "C95–W68": 2.81, "C95–W84": 2.57, "C96–W64": 2.81, "C96–W84": 2.39, "N97–W64": 2.11, "C98–W64": 2.48, "C98–W68": 2.27, "C98–W69": 2.17}, "angles_deg": {"H148–H149–C98": 38, "W64–C98–H149": 116, "W68–C98–H149": 123, "W69–C98–H149": 61}, "imaginary_wavenumber_per_cm": 469, "bonded_neighbours_Å": {"W64": "N97 2.11, C98 2.48, 10 W at 2.69 to 3.17", "W68": "C94 2.17, C98 2.27, 10 W at 2.71 to 3.19", "W69": "C98 2.17, 10 W at 2.72 to 3.24", "W84": "C96 2.39, C95 2.57, 10 W at 2.65 to 3.19", "C94": "H99 1.08, C95 1.45, C98 1.47, W68 2.17", "C95": "H100 1.08, C96 1.41, C94 1.45, W84 2.57", "C96": "H101 1.08, C95 1.41, N97 1.44, W84 2.39", "N97": "H102 1.02, C96 1.44, C98 1.50, W64 2.11", "C98": "C94 1.47, N97 1.50, W69 2.17, W68 2.27, W64 2.48", "H148": "H149 0.76", "H149": "H148 0.76"}, "bader_charges_e": {"W64": 0.36, "W68": 0.4, "W69": 0.38, "W84": 0.19, "C94": -0.24, "C95": -0.16, "C96": 0.1, "N97": -1.16, "C98": -0.36, "H148": 0.0, "H149": -0.02}, "work_function_eV": 3.29, "dipole_e_Å": 1.44, "other_bonds_since_the_reactants": "W81–C134 formed"}, {"state": "intermediate 1", "is": "a minimum", "energy_eV": -1.08, "lengths_Å": {"H149–C98": 3.04, "H148–H149": 1.97, "H148–W68": 3.09, "C94–W68": 2.15, "C95–W68": 2.62, "C95–W84": 2.46, "C96–W64": 2.64, "C96–W84": 2.35, "N97–W64": 2.1, "C98–W64": 2.56, "C98–W68": 2.37, "C98–W69": 2.15}, "bonded_neighbours_Å": {"W64": "N97 2.10, C98 2.56, C96 2.64, 10 W at 2.70 to 3.17", "W68": "C94 2.15, C98 2.37, C95 2.62, 10 W at 2.71 to 3.21", "W69": "H149 1.84, H148 2.01, C98 2.15, 10 W at 2.71 to 3.23", "W84": "C96 2.35, C95 2.46, 10 W at 2.68 to 3.21", "C94": "H99 1.08, C95 1.46, C98 1.47, W68 2.15", "C95": "H100 1.08, C96 1.45, C94 1.46, W84 2.46, W68 2.62", "C96": "H101 1.08, N97 1.44, C95 1.45, W84 2.35, W64 2.64", "N97": "H102 1.02, C96 1.44, C98 1.50, W64 2.10", "C98": "C94 1.47, N97 1.50, W69 2.15, W68 2.37, W64 2.56", "H148": "W74 1.89, W73 1.91, W69 2.01", "H149": "W69 1.84, W70 1.90, W74 2.04"}, "bader_charges_e": {"W64": 0.36, "W68": 0.41, "W69": 0.63, "W84": 0.22, "C94": -0.25, "C95": -0.22, "C96": 0.06, "N97": -1.17, "C98": -0.3, "H148": -0.43, "H149": -0.42}, "work_function_eV": 3.35, "dipole_e_Å": 1.39, "other_bonds_since_the_reactants": "W69–H148, W69–H149, W70–H149, W73–H148, W74–H148, W74–H149 and W81–C134 formed"}, {"state": "saddle 2", "is": "a saddle", "energy_eV": -0.13, "lengths_Å": {"H149–C98": 1.68, "H148–H149": 2.08, "H148–W68": 3.1, "C94–W68": 2.13, "C95–W68": 2.58, "C95–W84": 2.4, "C96–W64": 2.54, "C96–W84": 2.4, "N97–W64": 2.1, "C98–W64": 2.53, "C98–W68": 2.33, "C98–W69": 2.16}, "angles_deg": {"H148–H149–C98": 86, "W64–C98–H149": 102, "W68–C98–H149": 126, "W69–C98–H149": 53}, "imaginary_wavenumber_per_cm": 1094, "bonded_neighbours_Å": {"W64": "N97 2.10, C98 2.53, C96 2.54, 10 W at 2.70 to 3.15", "W68": "C94 2.13, C98 2.33, C95 2.58, 10 W at 2.71 to 3.22", "W69": "H149 1.78, H148 1.96, C98 2.16, 10 W at 2.68 to 3.24", "W84": "C96 2.40, C95 2.40, 10 W at 2.68 to 3.20", "C94": "H99 1.08, C98 1.47, C95 1.47, W68 2.13", "C95": "H100 1.08, C96 1.46, C94 1.47, W84 2.40, W68 2.58", "C96": "H101 1.08, N97 1.45, C95 1.46, W84 2.40, W64 2.54", "N97": "H102 1.02, C96 1.45, C98 1.48, W64 2.10", "C98": "C94 1.47, N97 1.48, W69 2.16, W68 2.33, W64 2.53", "H148": "W74 1.87, W69 1.96, W73 1.97", "H149": "W69 1.78"}, "bader_charges_e": {"W64": 0.37, "W68": 0.44, "W69": 0.44, "W84": 0.24, "C94": -0.24, "C95": -0.25, "C96": 0.03, "N97": -1.16, "C98": -0.22, "H148": -0.44, "H149": -0.09}, "work_function_eV": 3.33, "dipole_e_Å": 1.41, "other_bonds_since_the_reactants": "W73–H148, W74–H148 and W81–C134 formed"}, {"state": "the path's end", "is": "a minimum", "energy_eV": -1.4, "lengths_Å": {"H149–C98": 1.09, "H148–H149": 2.26, "H148–W68": 3.1, "C94–W68": 2.13, "C95–W68": 2.54, "C95–W84": 2.35, "C96–W64": 2.54, "C96–W84": 2.33, "N97–W64": 2.16, "C98–W64": 2.76, "C98–W68": 2.4, "C98–W69": 2.41}, "bonded_neighbours_Å": {"W64": "N97 2.16, C96 2.54, 10 W at 2.69 to 3.17", "W68": "C94 2.13, C98 2.40, C95 2.54, 10 W at 2.74 to 3.20", "W69": "H148 2.00, C98 2.41, 10 W at 2.64 to 3.22", "W84": "C96 2.33, C95 2.35, 10 W at 2.69 to 3.21", "C94": "H99 1.08, C95 1.47, C98 1.48, W68 2.13", "C95": "H100 1.08, C94 1.47, C96 1.47, W84 2.35, W68 2.54", "C96": "H101 1.08, N97 1.45, C95 1.47, W84 2.33, W64 2.54", "N97": "H102 1.02, C96 1.45, C98 1.49, W64 2.16", "C98": "H149 1.09, C94 1.48, N97 1.49, W68 2.40, W69 2.41", "H148": "W74 1.85, W69 2.00, W73 2.00", "H149": "C98 1.09"}, "bader_charges_e": {"W64": 0.3, "W68": 0.42, "W69": 0.31, "W84": 0.24, "C94": -0.24, "C95": -0.27, "C96": 0.02, "N97": -1.15, "C98": -0.09, "H148": -0.46, "H149": 0.08}, "work_function_eV": 3.21, "dipole_e_Å": 1.51, "other_bonds_since_the_reactants": "W69–H148, W73–H148, W74–H148 and W81–C134 formed"}, {"state": "the surface after the step", "is": "a minimum", "lengths_Å": {"H148–W68": 3.15}, "bonded_neighbours_Å": {"W64": "10 W at 2.63 to 3.15", "W68": "10 W at 2.63 to 3.19", "W69": "H148 1.98, N142 2.55, C143 2.68, 10 W at 2.71 to 3.21", "W84": "10 W at 2.64 to 3.17", "H148": "W74 1.87, W69 1.98, W73 2.03"}, "bader_charges_e": {"W64": -0.08, "W68": -0.01, "W69": 0.26, "W84": -0.06, "H148": -0.46}, "work_function_eV": 3.22, "dipole_e_Å": 1.49, "other_bonds_since_the_reactants": "W65–C143, W69–N142, W69–C143, W69–H148, W70–C139, W73–H148, W74–H148 and W81–C134 formed"}, {"state": "the leaving gas", "is": "a molecule of C₄H₅N", "lengths_Å": {"H149–C98": 1.08}, "bonded_neighbours_Å": {"C94": "H99 1.08, C98 1.37, C95 1.42", "C95": "H100 1.08, C96 1.37, C94 1.42", "C96": "H101 1.08, N97 1.37, C95 1.37", "N97": "H102 1.00, C98 1.37, C96 1.37", "C98": "H149 1.08, N97 1.37, C94 1.37", "H149": "C98 1.08"}, "bader_charges_e": {"C94": -0.02, "C95": -0.02, "C96": 0.39, "N97": -1.3, "C98": 0.39, "H149": 0.04}, "homo_lumo_gap_eV": {"r²SCAN+rVV10": 5.07}}], "vibrations_at_its_top": {"method": "r²SCAN+rVV10, harmonic, with imaginary wavenumbers written as negative", "moving_atoms": "C4H6N", "zero_point_energy_less_the_reactants_eV": 0.11, "wavenumbers_per_cm": [4071, 3388, 3206, 3193, 3169, 1409, 1331, 1255, 1220, 1110, 1067, 1020, 1002, 955, 896, 841, 794, 762, 738, 735, 672, 626, 607, 586, 479, 415, 356, 262, 220, 208, 185, 166, -466]}, "positions_Å": {"saddle 1": "W64 2.29 3.83 12.64; W68 4.98 2.16 12.68; W69 4.87 4.91 12.80; W84 2.46 1.06 12.69; C94 4.70 2.28 14.83; C95 3.57 1.37 14.98; C96 2.35 2.09 14.84; N97 2.68 3.48 14.69; C98 4.12 3.52 14.29; H99 5.59 2.25 15.45; H100 3.59 0.38 15.40; H101 1.44 1.87 15.37; H102 2.46 4.04 15.51; H148 5.44 5.00 15.11; H149 5.36 5.75 15.13", "the surface after the step": "W64 2.30 3.77 12.57; W68 4.98 2.19 12.59; W69 4.79 4.90 12.69; W73 7.53 3.23 12.89; W74 7.37 6.00 12.74; W84 2.48 1.10 12.61; H148 6.46 4.72 13.75"}, "notes_on_the_results": {"doubts": ["One of the potential's lowest adsorbed complexes reacted as DFT relaxed it, by this step or another, so there may be a way with no barrier.", "At saddle 1 none of the step's own bonds is clearly forming or breaking: each is either well beyond a bond's length or little changed by the unstable mode, in which H149 moves most. So it's either a very loose saddle or that of another motion on the way, such as a group's turning. Values that rest on it are this path's, and a better path may lie lower."]}}], "rates": {"about": "Rates are by transition-state theory, from each named method's energies on r²SCAN+rVV10's structures, with a value for each temperature. The spread is the range of the methods' logarithms. rev-vdW-DF2 and optB88-vdW are close kin, so their agreement shows little. Gases are ideal, with their translation, rigid rotation, symmetry number and spin. Calculated vibrations are r²SCAN+rVV10's harmonic ones, of the whole molecule and of the surface's light atoms that it engages. A small imaginary one counts as real, and any under 50 cm⁻¹ is raised to that. Every site is taken to cover 0.2 nm², to match the calculated one, to ignore its neighbours and to trap each molecule that strikes it while it's empty. Desorption follows from that by detailed balance. “At once” marks a constant over kT/h, about 10¹³ s⁻¹, where this theory fails and no spread is given. A reaction's rate is how fast an unreacted site is converted for good, if that were its only reaction. A layer's group that leaves as a molecule counts as lost only once it's in the gas. The rate includes the wait for a molecule, so it can't exceed the collisions, and methods that all reach that limit may still differ on the barrier. Tunnelling, other conformers and a weakly bound molecule's free gliding are left out, so the spread isn't the whole error. These are single steps on an ideal face, and not rates of growth.", "celsius": [150, 250, 350, 450], "gas_pressure_Pa": 10, "log10_collisions_with_a_site_per_second": [5.3, 5.2, 5.2, 5.1], "the_whole_molecule": {"vibrations": "calculated", "entropy_of_adsorption_J_per_mol_K_at_250_C_and_1_bar": -122, "desorption": {"log10_rate_constant_per_second": {"r²SCAN+rVV10": ["at once", "at once", "at once", "at once"], "rev-vdW-DF2": ["at once", "at once", "at once", "at once"], "optB88-vdW": ["at once", "at once", "at once", "at once"]}}, "log10_share_of_sites_taken_if_it_did_not_react": {"r²SCAN+rVV10": [-7.9, -8.4, -8.7, -8.9], "rev-vdW-DF2": [-9.5, -9.7, -9.8, -9.8], "optB88-vdW": [-10.4, -10.4, -10.4, -10.4], "spread": [2.5, 2.0, 1.7, 1.5]}}, "reactions": [{"equation": "C₄H₄N* + H₂ → pyrrole + H*", "vibrations": "calculated", "over_its_transition_state_from_the_bound_molecule": {"log10_prefactor_per_second_at_250_C": 13.8, "arrhenius_activation_energy_eV_at_250_C": {"r²SCAN+rVV10": 1.07, "rev-vdW-DF2": 1.03, "optB88-vdW": 1.08}, "log10_rate_constant_per_second": {"r²SCAN+rVV10": [1.0, 3.5, 5.1, 6.3], "rev-vdW-DF2": [1.6, 3.9, 5.5, 6.7], "optB88-vdW": [1.0, 3.4, 5.1, 6.3], "spread": [0.6, 0.5, 0.4, 0.4]}}, "log10_reverse_rate_constant_per_second": {"r²SCAN+rVV10": [-10.9, -6.1, -2.8, -0.4], "rev-vdW-DF2": [-8.7, -4.3, -1.3, 0.9], "optB88-vdW": [-8.4, -4.0, -1.0, 1.1], "spread": [2.5, 2.1, 1.8, 1.5]}, "desorption_of_its_by_product": {"log10_prefactor_per_second_at_250_C": 19.0, "arrhenius_activation_energy_eV_at_250_C": {"r²SCAN+rVV10": 1.52, "rev-vdW-DF2": 1.2, "optB88-vdW": 1.07}, "log10_rate_constant_per_second": {"r²SCAN+rVV10": [0.8, 4.3, 6.6, 8.3], "rev-vdW-DF2": [4.6, 7.4, 9.2, 10.5], "optB88-vdW": [6.2, 8.6, 10.3, 11.4], "spread": [5.4, 4.3, 3.7, 3.1]}}, "log10_chance_that_a_colliding_molecule_reacts_before_it_leaves": {"r²SCAN+rVV10": [-12.1, -10.1, -8.7, -7.7], "rev-vdW-DF2": [-13.2, -10.9, -9.4, -8.3], "optB88-vdW": [-14.7, -12.2, -10.5, -9.2], "spread": [2.6, 2.1, 1.8, 1.5]}, "log10_rate_per_site_per_second": {"r²SCAN+rVV10": [-6.9, -4.9, -3.5, -2.6], "rev-vdW-DF2": [-7.9, -5.7, -4.3, -3.2], "optB88-vdW": [-9.4, -7.0, -5.3, -4.1], "spread": [2.5, 2.1, 1.8, 1.5]}}]}, "notes_on_the_results": {"doubts": ["The layer is crowded, in that its weakest molecule gains 1.8 eV less than a lone one in r²SCAN+rVV10. Any one molecule's loss can relieve that, so a fast loss may only thin the layer."]}, "run_times": ["r²SCAN+rVV10 relaxation, with the learned potential PET-MAD choosing the steps, 9 runs (139 to 149 atoms): 131 to 1,524 s each on 16 vCPUs (AMD EPYC, Intel Xeon).", "r²SCAN+rVV10 single point, with a search for lower electronic states, 19 runs (139 to 149 atoms): 905 to 4,419 s each on 16 vCPUs (AMD EPYC, Intel Xeon).", "r²SCAN+rVV10 relaxation of a molecule in the DFT code, with the learned potential PET-MAD choosing the steps, 3 runs (2 to 10 atoms): 15 to 51 s each on 8 vCPUs (AMD EPYC, Intel Xeon).", "r²SCAN+rVV10 single point of a molecule in the DFT code, with a search for lower electronic states, 3 runs (2 to 10 atoms): 15 to 77 s each on 8 vCPUs (AMD EPYC, Intel Xeon).", "search for the step's paths with the learned potential PET-MAD and D3(BJ) (149 atoms): 4,480 s on 32 vCPUs (AMD EPYC).", "r²SCAN+rVV10 search for saddles and their ends in the DFT code, with the learned potential PET-MAD choosing the steps, 6 runs (149 atoms): 2,965 to 4,684 s each on 16 vCPUs (AMD EPYC, Intel Xeon).", "anneals by molecular dynamics, and relaxations with a learned potential, and not DFT, 2 runs (139 atoms): 60 to 69 s each on one shared H100.", "rev-vdW-DF2 single point of a molecule in the DFT code, with a search for lower electronic states, 3 runs (2 to 10 atoms): 9 to 57 s each on 8 vCPUs (AMD EPYC, Intel Xeon).", "optB88-vdW single point of a molecule in the DFT code, with a search for lower electronic states, 3 runs (2 to 10 atoms): 10 to 62 s each on 8 vCPUs (AMD EPYC, Intel Xeon).", "RPBE single point of a molecule in the DFT code, with a search for lower electronic states, 3 runs (2 to 10 atoms): 5 to 36 s each on 8 vCPUs (AMD EPYC, Intel Xeon).", "rev-vdW-DF2 single point, with a search for lower electronic states (147 atoms): 969 s on 16 vCPUs (Intel Xeon).", "optB88-vdW single point, with a search for lower electronic states (147 atoms): 582 s on 16 vCPUs (Intel Xeon).", "RPBE single point, with a search for lower electronic states (147 atoms): 909 s on 16 vCPUs (Intel Xeon).", "rev-vdW-DF2 single points on 6 structures in the DFT code, with a search for lower electronic states, 2 runs (149 atoms): 2,379 to 3,272 s each on 16 vCPUs (AMD EPYC, Intel Xeon).", "optB88-vdW single points on 6 structures in the DFT code, with a search for lower electronic states, 2 runs (149 atoms): 2,431 to 10,974 s each on 16 vCPUs (AMD EPYC, Intel Xeon).", "RPBE single points on 6 structures in the DFT code, with a search for lower electronic states, 2 runs (149 atoms): 8,626 to 10,157 s each on 16 vCPUs (Intel Xeon).", "r²SCAN+rVV10 force constants by finite differences in the DFT code, 6 runs (139 to 149 atoms): 1,165 to 8,983 s each on 16 vCPUs (Intel Xeon).", "r²SCAN+rVV10 force constants by finite differences in the DFT code, 2 runs (2 to 10 atoms): 29 to 328 s each on 8 vCPUs (AMD EPYC, Intel Xeon)."]}